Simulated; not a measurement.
{"formula": "Cu3(AsO4)2", "space_group": "P2_1/c", "property": "magnetic ground state among collinear orders", "method": {"name": "r²SCAN", "program": "dft", "known_error": "On insulators without a U in our tests, it told rightly whether a magnet has a net moment or is an antiferromagnet in 124 of 135, missed measured ordered moments by 0.4 μB on average, and gave an order to 9 of 22 that really have none. Its competing phases and elements may have used one too. Put on one zero, their energies agreed within 0.13 meV per atom in nine of ten, but about one magnetic run in fifty ended in another state."}, "notes": ["The moments are spins alone, and a site's is that within a sphere whose radius is about 0.4 of its atom's shortest bond.", "A label such as Cu1 counts that element's sites, in the structure's order."], "caution": "Some of these results are doubtful; see the notes after them.", "structure": {"cell": {"a": 5.416, "b": 11.589, "c": 5.092, "beta": 111.84}, "sites": [["Cu", "2a", 0, 0, 0], ["Cu", "4e", 0.3559, 0.1639, 0.7488], ["As", "4e", 0.2352, 0.6147, 0.1088], ["O", "4e", 0.0417, 0.1845, 0.4079], ["O", "4e", 0.2306, 0.0106, 0.7913], ["O", "4e", 0.2792, 0.5823, 0.805], ["O", "4e", 0.493, 0.1881, 0.1709]], "relaxed_in": "r²SCAN", "starting_structure": "a measured one from the Crystallography Open Database"}, "values": {"magnetic_order": "antiferromagnetic", "kind_of_order_is_decided_in_this_method": true, "net_moment_μB_per_formula_unit": 0.0, "site_moments_μB": {"Cu1": [0.67, -0.67], "Cu2": [0.68, -0.68], "O1": [0.08, -0.08], "O3": [0.06, -0.06]}, "list_of_orders": [{"order": "the ground state's order (spins opposed in all of the Cu2–Cu2 pairs at 3.23 Å, all of the Cu1–Cu2 pairs at 3.28 Å and all at 3.75 Å)", "energy_meV_per_magnetic_atom": -15.2}, {"order": "spins opposed in all of the Cu2–Cu2 pairs at 3.23 Å, half of the Cu1–Cu2 pairs at 3.28 Å and half at 3.75 Å", "energy_meV_per_magnetic_atom": -10.8}, {"order": "spins opposed in all of the Cu2–Cu2 pairs at 3.23 Å, all of the Cu1–Cu2 pairs at 3.28 Å and none at 3.75 Å", "energy_meV_per_magnetic_atom": -10.7}, {"order": "parallel spins", "energy_meV_per_magnetic_atom": 0}]}, "ground_state": {"method": "r²SCAN", "program": "dft", "energy_above_hull_meV_per_atom": 0}, "notes_on_the_results": {"notes": ["By their coarse meshes of k-points, the list's energies can be several meV off.", "Spins are opposed in all of the Cu2–Cu2 pairs at 3.23 Å and in all of the Cu1–Cu2 pairs at 3.29 Å. The spins form alternating (010) layers, 2.0 Å apart.", "This is the lowest state found from 20 collinear starts. The list's distances and energies, per Cu, are from rougher runs with fewer k-points, on the structure relaxed from parallel spins. With the two compared states relaxed and with the full k-points, this state lies 15.8 meV per Cu below parallel spins. The list leaves out further states, from −10.4 up.", "Without a U, the gap in r²SCAN of a compound with moments on an open d shell can be several times too narrow."]}}